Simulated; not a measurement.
{"material": "amorphous La₀.₉Ca₀.₁O₁.₄₅ on GaN", "family": "amorphous insulators on GaN and silicon carbide", "design": {"channel": "GaN", "host": "La", "guest": "Ca", "share": 0.1, "nitrogen": 0}, "what": "one periodic stack of amorphous La₀.₉Ca₀.₁O₁.₄₅ and GaN(0001), with two interfaces", "formula": "Ca4Ga120La36H18N120O67", "method": "Quenched from the melt with the learned potential PET-MAD, and partly relaxed in r²SCAN with the channel's inner planes held. The barriers use this stack's line-up, HSE06 edges for the channel, and dielectric-dependent PBE0 edges for the vibrating glass. The channel is two mirrored halves, whose backs are capped with hydrogen and face each other across a gap.", "check_against_measurements": {"summary": "Barriers for holes were compared with 18 photoemission values from three groups, mostly of simple oxides on GaN. A change of insulator within one group's values was 0.63 eV off, against 1.03 eV for predicting no change, but among the metal oxides alone it was hardly better than predicting no change. Barriers for electrons failed the same check (1.6 eV off, no better than no change), and oxynitrides, the interface's own dipole and the other properties are unchecked.", "properties": {"barrier for holes": {"bar": "missed, with an error in a change of 0.63 eV, where 0.5 was allowed and predicting no change gives 1.03", "least_change_taken_as_resolved": "0.65 eV"}}, "failed": {"barrier for electrons": "an error in a change of 1.63 eV, against a bar of 0.50 and 1.60 for predicting no change"}}, "known_limit": "Against 12 measured cases on GaN and SiC, ten of this method's conduction edges were within about 0.8 eV, as often high as low. MgO's was about 3 eV too low, and that of an oxide of Al and Ti 1.5 eV too high. So a change in the barrier for electrons between insulators was no better than predicting none.", "caveats": ["By our own rule, a cell is partly crystallised if its cations' strongest Bragg peak is over half a perfect crystal's. Glassy ones have 0.15 to 0.4 of it, and some lie between.", "The hybrid's gaps of these glasses can miss those of real films by about 2 eV either way. Silica's is 9.9 eV against a measured 8.9 (Afanas'ev and Stesmans, 2000), and MgO's barriers on GaN are 2.3 eV for holes and 0.1 for electrons, against a measured 1.2 and 2.8 (Supardan and colleagues, 2019)."], "against_photoemission": "This very pair wasn't compared. In the check's La₂O₃ on GaN, the barrier for holes is 0.97 eV below one group's measured value. This design may miss by another amount.", "quench_ps": 13.8, "partly_crystallised": false, "strongest_bragg_peak_of_the_cations": 0.414, "barriers_ev": {"electrons": 1.751, "holes": -0.144}, "r2scan_gap_at_one_k_point_ev": 1.643, "largest_force_left_ev_angstrom": 0.357, "structure_from_learned_potential": {"lattice_angstrom": [[9.567, 5.524, 0.0], [-9.567, 5.524, 0.0], [0.0, 0.0, 49.433]], "sites_fractional": [["Ga", 0.0088, 0.4925, 0.5685], ["Ga", 0.1657, 0.8263, 0.5716], ["Ga", 0.999, 0.9963, 0.5686], ["Ga", 0.1673, 0.3273, 0.5586], ["Ga", 0.333, 0.6631, 0.569], ["Ga", 0.334, 0.157, 0.5699], ["Ga", 0.501, 0.4909, 0.5694], ["Ga", 0.662, 0.8256, 0.56], ["Ga", 0.5056, 0.0002, 0.5709], ["Ga", 0.6773, 0.3363, 0.5693], ["Ga", 0.8373, 0.6651, 0.568], ["Ga", 0.8297, 0.1637, 0.5583], ["N", 0.1692, 0.6637, 0.5553], ["N", 0.3352, 0.9913, 0.5564], ["N", 0.1675, 0.1599, 0.5545], ["N", 0.3353, 0.4961, 0.5547], ["N", 0.4985, 0.8316, 0.5547], ["N", 0.5029, 0.3264, 0.5559], ["N", 0.6647, 0.6598, 0.5546], ["N", 0.8308, 0.9951, 0.5541], ["N", 0.6647, 0.1653, 0.5538], ["N", 0.843, 0.5002, 0.5549], ["N", 0.0027, 0.8337, 0.5553], ["N", 0.9999, 0.3258, 0.552], ["Ga", 0.1669, 0.6675, 0.5159], ["Ga", 0.3328, 0.9977, 0.5165], ["Ga", 0.1676, 0.1631, 0.5143], ["Ga", 0.3366, 0.5028, 0.5144], ["Ga", 0.4974, 0.8339, 0.5147], ["Ga", 0.5, 0.3316, 0.5161], ["Ga", 0.6667, 0.6632, 0.5143], ["Ga", 0.8348, 0.9987, 0.5131], ["Ga", 0.6625, 0.1666, 0.5141], ["Ga", 0.8345, 0.4998, 0.5156], ["Ga", 0.0013, 0.8325, 0.5158], ["Ga", 0.0004, 0.3354, 0.5123], ["N", 0.0, 0.5, 0.5021], ["N", 0.1667, 0.8333, 0.5021], ["N", 0.0, 0.0, 0.5021], ["N", 0.1667, 0.3333, 0.5021], ["N", 0.3333, 0.6667, 0.5021], ["N", 0.3333, 0.1667, 0.5021], ["N", 0.5, 0.5, 0.5021], ["N", 0.6667, 0.8333, 0.5021], ["N", 0.5, 0.0, 0.5021], ["N", 0.6667, 0.3333, 0.5021], ["N", 0.8333, 0.6667, 0.5021], ["N", 0.8333, 0.1667, 0.5021], ["Ga", 0.0, 0.5, 0.4625], ["Ga", 0.1667, 0.8333, 0.4625], ["Ga", 0.0, 0.0, 0.4625], ["Ga", 0.1667, 0.3333, 0.4625], ["Ga", 0.3333, 0.6667, 0.4625], ["Ga", 0.3333, 0.1667, 0.4625], ["Ga", 0.5, 0.5, 0.4625], ["Ga", 0.6667, 0.8333, 0.4625], ["Ga", 0.5, 0.0, 0.4625], ["Ga", 0.6667, 0.3333, 0.4625], ["Ga", 0.8333, 0.6667, 0.4625], ["Ga", 0.8333, 0.1667, 0.4625], ["N", 0.1667, 0.6667, 0.4496], ["N", 0.3333, 1.0, 0.4496], ["N", 0.1667, 0.1667, 0.4496], ["N", 0.3333, 0.5, 0.4496], ["N", 0.5, 0.8333, 0.4496], ["N", 0.5, 0.3333, 0.4496], ["N", 0.6667, 0.6667, 0.4496], ["N", 0.8333, 1.0, 0.4496], ["N", 0.6667, 0.1667, 0.4496], ["N", 0.8333, 0.5, 0.4496], ["N", 0.0, 0.8333, 0.4496], ["N", 1.0, 0.3333, 0.4496], ["Ga", 0.1667, 0.6667, 0.41], ["Ga", 0.3333, 1.0, 0.41], ["Ga", 0.1667, 0.1667, 0.41], ["Ga", 0.3333, 0.5, 0.41], ["Ga", 0.5, 0.8333, 0.41], ["Ga", 0.5, 0.3333, 0.41], ["Ga", 0.6667, 0.6667, 0.41], ["Ga", 0.8333, 1.0, 0.41], ["Ga", 0.6667, 0.1667, 0.41], ["Ga", 0.8333, 0.5, 0.41], ["Ga", 0.0, 0.8333, 0.41], ["Ga", 1.0, 0.3333, 0.41], ["N", 0.0, 0.5, 0.397], ["N", 0.1667, 0.8333, 0.397], ["N", 0.0, 0.0, 0.397], ["N", 0.1667, 0.3333, 0.397], ["N", 0.3333, 0.6667, 0.397], ["N", 0.3333, 0.1667, 0.397], ["N", 0.5, 0.5, 0.397], ["N", 0.6667, 0.8333, 0.397], ["N", 0.5, 0.0, 0.397], ["N", 0.6667, 0.3333, 0.397], ["N", 0.8333, 0.6667, 0.397], ["N", 0.8333, 0.1667, 0.397], ["Ga", 0.0, 0.5, 0.3574], ["Ga", 0.1667, 0.8333, 0.3574], ["Ga", 0.0, 0.0, 0.3574], ["Ga", 0.1667, 0.3333, 0.3574], ["Ga", 0.3333, 0.6667, 0.3574], ["Ga", 0.3333, 0.1667, 0.3574], ["Ga", 0.5, 0.5, 0.3574], ["Ga", 0.6667, 0.8333, 0.3574], ["Ga", 0.5, 0.0, 0.3574], ["Ga", 0.6667, 0.3333, 0.3574], ["Ga", 0.8333, 0.6667, 0.3574], ["Ga", 0.8333, 0.1667, 0.3574], ["N", 0.1667, 0.6667, 0.3445], ["N", 0.3333, 1.0, 0.3445], ["N", 0.1667, 0.1667, 0.3445], ["N", 0.3333, 0.5, 0.3445], ["N", 0.5, 0.8333, 0.3445], ["N", 0.5, 0.3333, 0.3445], ["N", 0.6667, 0.6667, 0.3445], ["N", 0.8333, 1.0, 0.3445], ["N", 0.6667, 0.1667, 0.3445], ["N", 0.8333, 0.5, 0.3445], ["N", 0.0, 0.8333, 0.3445], ["N", 1.0, 0.3333, 0.3445], ["H", 0.3333, 1.0, 0.3238], ["H", 0.1667, 0.1667, 0.3238], ["H", 0.3333, 0.5, 0.3238], ["H", 0.5, 0.8333, 0.3238], ["H", 0.6667, 0.6667, 0.3238], ["H", 0.6667, 0.1667, 0.3238], ["H", 0.8333, 0.5, 0.3238], ["H", 0.0, 0.8333, 0.3238], ["H", 1.0, 0.3333, 0.3238], ["Ga", 0.0002, 0.4997, 0.9978], ["Ga", 0.1662, 0.8316, 0.9991], ["Ga", 0.0097, 0.003, 0.0008], ["Ga", 0.1653, 0.3333, 0.0071], ["Ga", 0.3305, 0.6674, 0.9958], ["Ga", 0.3392, 0.1782, 0.9984], ["Ga", 0.5002, 0.501, 0.0084], ["Ga", 0.6575, 0.8313, 0.999], ["Ga", 0.5011, 0.0072, 0.9972], ["Ga", 0.6731, 0.3489, 0.9996], ["Ga", 0.8327, 0.6808, 0.0024], ["Ga", 0.8378, 0.1603, 0.0003], ["N", 0.1668, 0.664, 0.0117], ["N", 0.3336, 0.0062, 0.011], ["N", 0.173, 0.1723, 0.0143], ["N", 0.3326, 0.503, 0.0123], ["N", 0.4926, 0.8354, 0.0117], ["N", 0.5041, 0.3365, 0.0143], ["N", 0.661, 0.67, 0.0148], ["N", 0.8332, 0.9924, 0.0128], ["N", 0.6724, 0.1748, 0.0108], ["N", 0.8398, 0.5116, 0.0126], ["N", 0.0063, 0.8377, 0.0144], ["N", 0.999, 0.3339, 0.0131], ["Ga", 0.1667, 0.6665, 0.0515], ["Ga", 0.3334, 0.0002, 0.0514], ["Ga", 0.1675, 0.1653, 0.0537], ["Ga", 0.3329, 0.5026, 0.054], ["Ga", 0.4986, 0.8339, 0.0515], ["Ga", 0.5004, 0.3311, 0.0538], ["Ga", 0.6684, 0.6696, 0.0542], ["Ga", 0.8332, 0.9983, 0.0524], ["Ga", 0.6666, 0.167, 0.0516], ["Ga", 0.8348, 0.5015, 0.0523], ["Ga", 0.002, 0.8342, 0.0531], ["Ga", 0.9976, 0.3337, 0.0533], ["N", 0.0, 0.5, 0.0655], ["N", 0.1667, 0.8333, 0.0655], ["N", 0.0, 0.0, 0.0655], ["N", 0.1667, 0.3333, 0.0655], ["N", 0.3333, 0.6667, 0.0655], ["N", 0.3333, 0.1667, 0.0655], ["N", 0.5, 0.5, 0.0655], ["N", 0.6667, 0.8333, 0.0655], ["N", 0.5, 0.0, 0.0655], ["N", 0.6667, 0.3333, 0.0655], ["N", 0.8333, 0.6667, 0.0655], ["N", 0.8333, 0.1667, 0.0655], ["Ga", 0.0, 0.5, 0.1051], ["Ga", 0.1667, 0.8333, 0.1051], ["Ga", 0.0, 0.0, 0.1051], ["Ga", 0.1667, 0.3333, 0.1051], ["Ga", 0.3333, 0.6667, 0.1051], ["Ga", 0.3333, 0.1667, 0.1051], ["Ga", 0.5, 0.5, 0.1051], ["Ga", 0.6667, 0.8333, 0.1051], ["Ga", 0.5, 0.0, 0.1051], ["Ga", 0.6667, 0.3333, 0.1051], ["Ga", 0.8333, 0.6667, 0.1051], ["Ga", 0.8333, 0.1667, 0.1051], ["N", 0.1667, 0.6667, 0.118], ["N", 0.3333, 1.0, 0.118], ["N", 0.1667, 0.1667, 0.118], ["N", 0.3333, 0.5, 0.118], ["N", 0.5, 0.8333, 0.118], ["N", 0.5, 0.3333, 0.118], ["N", 0.6667, 0.6667, 0.118], ["N", 0.8333, 1.0, 0.118], ["N", 0.6667, 0.1667, 0.118], ["N", 0.8333, 0.5, 0.118], ["N", 0.0, 0.8333, 0.118], ["N", 1.0, 0.3333, 0.118], ["Ga", 0.1667, 0.6667, 0.1576], ["Ga", 0.3333, 1.0, 0.1576], ["Ga", 0.1667, 0.1667, 0.1576], ["Ga", 0.3333, 0.5, 0.1576], ["Ga", 0.5, 0.8333, 0.1576], ["Ga", 0.5, 0.3333, 0.1576], ["Ga", 0.6667, 0.6667, 0.1576], ["Ga", 0.8333, 1.0, 0.1576], ["Ga", 0.6667, 0.1667, 0.1576], ["Ga", 0.8333, 0.5, 0.1576], ["Ga", 0.0, 0.8333, 0.1576], ["Ga", 1.0, 0.3333, 0.1576], ["N", 0.0, 0.5, 0.1706], ["N", 0.1667, 0.8333, 0.1706], ["N", 0.0, 0.0, 0.1706], ["N", 0.1667, 0.3333, 0.1706], ["N", 0.3333, 0.6667, 0.1706], ["N", 0.3333, 0.1667, 0.1706], ["N", 0.5, 0.5, 0.1706], ["N", 0.6667, 0.8333, 0.1706], ["N", 0.5, 0.0, 0.1706], ["N", 0.6667, 0.3333, 0.1706], ["N", 0.8333, 0.6667, 0.1706], ["N", 0.8333, 0.1667, 0.1706], ["Ga", 0.0, 0.5, 0.2102], ["Ga", 0.1667, 0.8333, 0.2102], ["Ga", 0.0, 0.0, 0.2102], ["Ga", 0.1667, 0.3333, 0.2102], ["Ga", 0.3333, 0.6667, 0.2102], ["Ga", 0.3333, 0.1667, 0.2102], ["Ga", 0.5, 0.5, 0.2102], ["Ga", 0.6667, 0.8333, 0.2102], ["Ga", 0.5, 0.0, 0.2102], ["Ga", 0.6667, 0.3333, 0.2102], ["Ga", 0.8333, 0.6667, 0.2102], ["Ga", 0.8333, 0.1667, 0.2102], ["N", 0.1667, 0.6667, 0.2231], ["N", 0.3333, 1.0, 0.2231], ["N", 0.1667, 0.1667, 0.2231], ["N", 0.3333, 0.5, 0.2231], ["N", 0.5, 0.8333, 0.2231], ["N", 0.5, 0.3333, 0.2231], ["N", 0.6667, 0.6667, 0.2231], ["N", 0.8333, 1.0, 0.2231], ["N", 0.6667, 0.1667, 0.2231], ["N", 0.8333, 0.5, 0.2231], ["N", 0.0, 0.8333, 0.2231], ["N", 1.0, 0.3333, 0.2231], ["H", 0.3333, 1.0, 0.2437], ["H", 0.1667, 0.1667, 0.2437], ["H", 0.3333, 0.5, 0.2437], ["H", 0.5, 0.8333, 0.2437], ["H", 0.6667, 0.6667, 0.2437], ["H", 0.6667, 0.1667, 0.2437], ["H", 0.8333, 0.5, 0.2437], ["H", 0.0, 0.8333, 0.2437], ["H", 1.0, 0.3333, 0.2437], ["La", 0.3077, 0.2096, 0.694], ["La", 0.7046, 0.664, 0.7461], ["O", 0.3154, 0.6338, 0.9588], ["O", 0.944, 0.4585, 0.6728], ["O", 0.731, 0.568, 0.9088], ["La", 0.9918, 0.2919, 0.6913], ["O", 0.0078, 0.8614, 0.9113], ["O", 0.1812, 0.2892, 0.8008], ["O", 0.5104, 0.9175, 0.8153], ["La", 0.1026, 0.9599, 0.6344], ["O", 0.9898, 0.2833, 0.7394], ["O", 0.4734, 0.1385, 0.6792], ["O", 0.6893, 0.4637, 0.6536], ["La", 0.5248, 0.4056, 0.9301], ["La", 0.2845, 0.4258, 0.6278], ["O", 0.989, 0.1377, 0.6584], ["O", 0.7082, 0.1972, 0.7618], ["O", 0.9473, 0.1974, 0.8371], ["O", 0.2931, 0.1888, 0.7427], ["La", 0.9213, 0.6406, 0.943], ["O", 0.6848, 0.3953, 0.9631], ["O", 0.3407, 0.2885, 0.6512], ["O", 0.8913, 0.9022, 0.7354], ["La", 0.8661, 0.9223, 0.6877], ["O", 0.1152, 0.995, 0.6929], ["O", 0.9021, 0.2981, 0.9065], ["O", 0.3815, 0.6253, 0.8099], ["O", 0.7168, 0.3406, 0.605], ["La", 0.1355, 0.7854, 0.8807], ["La", 0.8465, 0.9395, 0.9434], ["La", 0.6677, 0.6529, 0.638], ["La", 0.649, 0.7741, 0.8128], ["O", 0.1517, 0.8147, 0.9619], ["La", 0.3795, 0.6997, 0.8543], ["O", 0.9758, 0.0151, 0.6044], ["La", 0.9142, 0.438, 0.7558], ["O", 0.6746, 0.6731, 0.6962], ["O", 0.5537, 0.0124, 0.6067], ["Ca", 0.8319, 0.0733, 0.626], ["O", 0.4475, 0.5654, 0.7484], ["Ca", 0.8238, 0.1258, 0.8757], ["O", 0.3596, 0.6564, 0.6048], ["Ca", 0.8014, 0.0505, 0.748], ["O", 0.6137, 0.2784, 0.9097], ["O", 0.3598, 0.9545, 0.7554], ["La", 0.5147, 0.2321, 0.76], ["O", 0.6823, 0.434, 0.7348], ["La", 0.0137, 0.058, 0.8122], ["O", 0.4154, 0.8151, 0.6852], ["La", 0.7867, 0.7627, 0.8799], ["La", 0.3137, 0.9694, 0.8096], ["O", 0.3075, 0.1276, 0.606], ["O", 0.7391, 0.649, 0.7911], ["O", 0.1373, 0.8019, 0.6084], ["O", 0.1617, 0.5432, 0.7687], ["La", 0.1362, 0.4846, 0.9224], ["La", 0.1112, 0.9057, 0.7403], ["La", 0.2283, 0.0196, 0.9387], ["La", 0.9187, 0.541, 0.628], ["O", 0.9831, 0.4708, 0.9606], ["O", 0.5847, 0.6956, 0.8568], ["Ca", 0.2711, 0.2984, 0.8551], ["La", 0.441, 0.63, 0.7011], ["O", 0.508, 0.0263, 0.9599], ["O", 0.2995, 0.6889, 0.9005], ["La", 0.4569, 0.1475, 0.8742], ["O", 0.3424, 0.9641, 0.9024], ["O", 0.9014, 0.4411, 0.8026], ["O", 0.3649, 0.2312, 0.9625], ["La", 0.8151, 0.5499, 0.6935], ["O", 0.0365, 0.4512, 0.6031], ["O", 0.9571, 0.6651, 0.7347], ["O", 0.0889, 0.895, 0.7899], ["O", 0.1894, 0.7515, 0.8362], ["O", 0.0173, 0.5835, 0.9057], ["O", 0.2171, 0.4652, 0.8598], ["La", 0.7403, 0.2353, 0.9435], ["O", 0.4896, 0.4733, 0.6061], ["La", 0.5193, 0.2488, 0.6346], ["O", 0.2548, 0.0814, 0.8449], ["La", 0.8115, 0.4262, 0.8812], ["O", 0.8586, 0.1417, 0.9639], ["O", 0.0597, 0.0311, 0.9651], ["La", 0.937, 0.6805, 0.8137], ["O", 0.8675, 0.8524, 0.8363], ["O", 0.8001, 0.9992, 0.7929], ["O", 0.913, 0.7609, 0.6584], ["O", 0.6262, 0.8241, 0.9623], ["La", 0.2269, 0.3636, 0.7539], ["La", 0.465, 0.8351, 0.9323], ["O", 0.4294, 0.5995, 0.6538], ["La", 0.7104, 0.1534, 0.8103], ["O", 0.512, 0.1876, 0.8041], ["La", 0.3857, 0.7436, 0.7702], ["O", 0.7222, 0.9304, 0.9036], ["O", 0.2397, 0.392, 0.7031], ["O", 0.9, 0.639, 0.8592], ["O", 0.8203, 0.6601, 0.6042], ["O", 0.8199, 0.7342, 0.9677], ["O", 0.6851, 0.2041, 0.858], ["La", 0.538, 0.0068, 0.7098], ["O", 0.5686, 0.8477, 0.7385], ["La", 0.1154, 0.442, 0.8171], ["La", 0.4515, 0.8244, 0.6381], ["O", 0.3724, 0.2883, 0.8941], ["O", 0.6858, 0.8749, 0.6442], ["O", 0.7741, 0.0781, 0.701]]}, "structure_after_r2scan": {"lattice_angstrom": [[9.567, 5.524, 0.0], [-9.567, 5.524, 0.0], [0.0, 0.0, 49.433]], "sites_fractional": [["Ga", 0.0072, 0.4938, 0.5698], ["Ga", 0.1619, 0.8272, 0.5729], ["Ga", 0.9968, 0.9976, 0.5693], ["Ga", 0.1662, 0.3269, 0.5595], ["Ga", 0.331, 0.6648, 0.5681], ["Ga", 0.3335, 0.1547, 0.57], ["Ga", 0.4952, 0.4895, 0.5704], ["Ga", 0.6599, 0.8267, 0.561], ["Ga", 0.5069, 0.9998, 0.5698], ["Ga", 0.6738, 0.3363, 0.5701], ["Ga", 0.8328, 0.6662, 0.5681], ["Ga", 0.8274, 0.1635, 0.5594], ["N", 0.1651, 0.6641, 0.5555], ["N", 0.3339, 0.9888, 0.5561], ["N", 0.1672, 0.16, 0.5548], ["N", 0.3325, 0.4963, 0.5545], ["N", 0.4967, 0.8304, 0.5536], ["N", 0.5004, 0.327, 0.556], ["N", 0.6596, 0.659, 0.5546], ["N", 0.8291, 0.9954, 0.5538], ["N", 0.6647, 0.1683, 0.5535], ["N", 0.8409, 0.5008, 0.5555], ["N", 0.9999, 0.8348, 0.5555], ["N", 0.9985, 0.3265, 0.5528], ["Ga", 0.166, 0.6677, 0.5163], ["Ga", 0.3325, 0.9968, 0.5167], ["Ga", 0.1677, 0.1633, 0.5148], ["Ga", 0.3362, 0.5024, 0.5148], ["Ga", 0.4976, 0.8336, 0.5145], ["Ga", 0.4999, 0.3319, 0.5165], ["Ga", 0.6659, 0.6633, 0.5148], ["Ga", 0.8343, 0.9987, 0.5136], ["Ga", 0.6629, 0.1672, 0.5144], ["Ga", 0.8344, 0.4998, 0.5162], ["Ga", 0.0012, 0.8329, 0.5163], ["Ga", 0.0001, 0.3354, 0.5132], ["N", 0.0, 0.5, 0.5021], ["N", 0.1667, 0.8333, 0.5021], ["N", 0.0, 0.0, 0.5021], ["N", 0.1667, 0.3333, 0.5021], ["N", 0.3333, 0.6667, 0.5021], ["N", 0.3333, 0.1667, 0.5021], ["N", 0.5, 0.5, 0.5021], ["N", 0.6667, 0.8333, 0.5021], ["N", 0.5, 0.0, 0.5021], ["N", 0.6667, 0.3333, 0.5021], ["N", 0.8333, 0.6667, 0.5021], ["N", 0.8333, 0.1667, 0.5021], ["Ga", 0.0, 0.5, 0.4625], ["Ga", 0.1667, 0.8333, 0.4625], ["Ga", 0.0, 0.0, 0.4625], ["Ga", 0.1667, 0.3333, 0.4625], ["Ga", 0.3333, 0.6667, 0.4625], ["Ga", 0.3333, 0.1667, 0.4625], ["Ga", 0.5, 0.5, 0.4625], ["Ga", 0.6667, 0.8333, 0.4625], ["Ga", 0.5, 0.0, 0.4625], ["Ga", 0.6667, 0.3333, 0.4625], ["Ga", 0.8333, 0.6667, 0.4625], ["Ga", 0.8333, 0.1667, 0.4625], ["N", 0.1667, 0.6667, 0.4496], ["N", 0.3333, 1.0, 0.4496], ["N", 0.1667, 0.1667, 0.4496], ["N", 0.3333, 0.5, 0.4496], ["N", 0.5, 0.8333, 0.4496], ["N", 0.5, 0.3333, 0.4496], ["N", 0.6667, 0.6667, 0.4496], ["N", 0.8333, 1.0, 0.4496], ["N", 0.6667, 0.1667, 0.4496], ["N", 0.8333, 0.5, 0.4496], ["N", 0.0, 0.8333, 0.4496], ["N", 1.0, 0.3333, 0.4496], ["Ga", 0.1667, 0.6667, 0.41], ["Ga", 0.3333, 1.0, 0.41], ["Ga", 0.1667, 0.1667, 0.41], ["Ga", 0.3333, 0.5, 0.41], ["Ga", 0.5, 0.8333, 0.41], ["Ga", 0.5, 0.3333, 0.41], ["Ga", 0.6667, 0.6667, 0.41], ["Ga", 0.8333, 1.0, 0.41], ["Ga", 0.6667, 0.1667, 0.41], ["Ga", 0.8333, 0.5, 0.41], ["Ga", 0.0, 0.8333, 0.41], ["Ga", 1.0, 0.3333, 0.41], ["N", 0.0, 0.5, 0.397], ["N", 0.1667, 0.8333, 0.397], ["N", 0.0, 0.0, 0.397], ["N", 0.1667, 0.3333, 0.397], ["N", 0.3333, 0.6667, 0.397], ["N", 0.3333, 0.1667, 0.397], ["N", 0.5, 0.5, 0.397], ["N", 0.6667, 0.8333, 0.397], ["N", 0.5, 0.0, 0.397], ["N", 0.6667, 0.3333, 0.397], ["N", 0.8333, 0.6667, 0.397], ["N", 0.8333, 0.1667, 0.397], ["Ga", 0.0, 0.5, 0.3574], ["Ga", 0.1667, 0.8333, 0.3574], ["Ga", 0.0, 0.0, 0.3574], ["Ga", 0.1667, 0.3333, 0.3574], ["Ga", 0.3333, 0.6667, 0.3574], ["Ga", 0.3333, 0.1667, 0.3574], ["Ga", 0.5, 0.5, 0.3574], ["Ga", 0.6667, 0.8333, 0.3574], ["Ga", 0.5, 0.0, 0.3574], ["Ga", 0.6667, 0.3333, 0.3574], ["Ga", 0.8333, 0.6667, 0.3574], ["Ga", 0.8333, 0.1667, 0.3574], ["N", 0.1667, 0.6667, 0.3445], ["N", 0.3333, 1.0, 0.3445], ["N", 0.1667, 0.1667, 0.3445], ["N", 0.3333, 0.5, 0.3445], ["N", 0.5, 0.8333, 0.3445], ["N", 0.5, 0.3333, 0.3445], ["N", 0.6667, 0.6667, 0.3445], ["N", 0.8333, 1.0, 0.3445], ["N", 0.6667, 0.1667, 0.3445], ["N", 0.8333, 0.5, 0.3445], ["N", 0.0, 0.8333, 0.3445], ["N", 1.0, 0.3333, 0.3445], ["H", 0.3333, 1.0, 0.3238], ["H", 0.1667, 0.1667, 0.3238], ["H", 0.3333, 0.5, 0.3238], ["H", 0.5, 0.8333, 0.3238], ["H", 0.6667, 0.6667, 0.3238], ["H", 0.6667, 0.1667, 0.3238], ["H", 0.8333, 0.5, 0.3238], ["H", 0.0, 0.8333, 0.3238], ["H", 1.0, 0.3333, 0.3238], ["Ga", 1.0, 0.5018, 0.9966], ["Ga", 0.1664, 0.8338, 0.9984], ["Ga", 0.0102, 0.0043, 0.0004], ["Ga", 0.1659, 0.3342, 0.0063], ["Ga", 0.3301, 0.6689, 0.9963], ["Ga", 0.3379, 0.1782, 0.9985], ["Ga", 0.5007, 0.502, 0.0075], ["Ga", 0.6591, 0.8332, 0.9992], ["Ga", 0.5012, 0.0101, 0.9971], ["Ga", 0.6723, 0.3499, 0.9992], ["Ga", 0.8341, 0.6808, 0.0015], ["Ga", 0.8369, 0.1624, 0.9997], ["N", 0.1656, 0.6658, 0.0117], ["N", 0.3333, 0.007, 0.0113], ["N", 0.1727, 0.1733, 0.0145], ["N", 0.3333, 0.5039, 0.0128], ["N", 0.4942, 0.8381, 0.0119], ["N", 0.5035, 0.3372, 0.0143], ["N", 0.6624, 0.6706, 0.0145], ["N", 0.8347, 0.9955, 0.0129], ["N", 0.6724, 0.1767, 0.0112], ["N", 0.8396, 0.5122, 0.0126], ["N", 0.0067, 0.8392, 0.0143], ["N", 0.9998, 0.336, 0.0127], ["Ga", 0.1661, 0.6666, 0.0511], ["Ga", 0.3332, 0.0001, 0.0511], ["Ga", 0.1675, 0.1657, 0.0534], ["Ga", 0.333, 0.5025, 0.0535], ["Ga", 0.4986, 0.8344, 0.0513], ["Ga", 0.5005, 0.3314, 0.0534], ["Ga", 0.6684, 0.6695, 0.0537], ["Ga", 0.8335, 0.9988, 0.052], ["Ga", 0.6666, 0.1673, 0.0512], ["Ga", 0.8349, 0.5018, 0.0518], ["Ga", 0.002, 0.8343, 0.0527], ["Ga", 0.9977, 0.334, 0.0526], ["N", 0.0, 0.5, 0.0655], ["N", 0.1667, 0.8333, 0.0655], ["N", 0.0, 0.0, 0.0655], ["N", 0.1667, 0.3333, 0.0655], ["N", 0.3333, 0.6667, 0.0655], ["N", 0.3333, 0.1667, 0.0655], ["N", 0.5, 0.5, 0.0655], ["N", 0.6667, 0.8333, 0.0655], ["N", 0.5, 0.0, 0.0655], ["N", 0.6667, 0.3333, 0.0655], ["N", 0.8333, 0.6667, 0.0655], ["N", 0.8333, 0.1667, 0.0655], ["Ga", 0.0, 0.5, 0.1051], ["Ga", 0.1667, 0.8333, 0.1051], ["Ga", 0.0, 0.0, 0.1051], ["Ga", 0.1667, 0.3333, 0.1051], ["Ga", 0.3333, 0.6667, 0.1051], ["Ga", 0.3333, 0.1667, 0.1051], ["Ga", 0.5, 0.5, 0.1051], ["Ga", 0.6667, 0.8333, 0.1051], ["Ga", 0.5, 0.0, 0.1051], ["Ga", 0.6667, 0.3333, 0.1051], ["Ga", 0.8333, 0.6667, 0.1051], ["Ga", 0.8333, 0.1667, 0.1051], ["N", 0.1667, 0.6667, 0.118], ["N", 0.3333, 1.0, 0.118], ["N", 0.1667, 0.1667, 0.118], ["N", 0.3333, 0.5, 0.118], ["N", 0.5, 0.8333, 0.118], ["N", 0.5, 0.3333, 0.118], ["N", 0.6667, 0.6667, 0.118], ["N", 0.8333, 1.0, 0.118], ["N", 0.6667, 0.1667, 0.118], ["N", 0.8333, 0.5, 0.118], ["N", 0.0, 0.8333, 0.118], ["N", 1.0, 0.3333, 0.118], ["Ga", 0.1667, 0.6667, 0.1576], ["Ga", 0.3333, 1.0, 0.1576], ["Ga", 0.1667, 0.1667, 0.1576], ["Ga", 0.3333, 0.5, 0.1576], ["Ga", 0.5, 0.8333, 0.1576], ["Ga", 0.5, 0.3333, 0.1576], ["Ga", 0.6667, 0.6667, 0.1576], ["Ga", 0.8333, 1.0, 0.1576], ["Ga", 0.6667, 0.1667, 0.1576], ["Ga", 0.8333, 0.5, 0.1576], ["Ga", 0.0, 0.8333, 0.1576], ["Ga", 1.0, 0.3333, 0.1576], ["N", 0.0, 0.5, 0.1706], ["N", 0.1667, 0.8333, 0.1706], ["N", 0.0, 0.0, 0.1706], ["N", 0.1667, 0.3333, 0.1706], ["N", 0.3333, 0.6667, 0.1706], ["N", 0.3333, 0.1667, 0.1706], ["N", 0.5, 0.5, 0.1706], ["N", 0.6667, 0.8333, 0.1706], ["N", 0.5, 0.0, 0.1706], ["N", 0.6667, 0.3333, 0.1706], ["N", 0.8333, 0.6667, 0.1706], ["N", 0.8333, 0.1667, 0.1706], ["Ga", 0.0, 0.5, 0.2102], ["Ga", 0.1667, 0.8333, 0.2102], ["Ga", 0.0, 0.0, 0.2102], ["Ga", 0.1667, 0.3333, 0.2102], ["Ga", 0.3333, 0.6667, 0.2102], ["Ga", 0.3333, 0.1667, 0.2102], ["Ga", 0.5, 0.5, 0.2102], ["Ga", 0.6667, 0.8333, 0.2102], ["Ga", 0.5, 0.0, 0.2102], ["Ga", 0.6667, 0.3333, 0.2102], ["Ga", 0.8333, 0.6667, 0.2102], ["Ga", 0.8333, 0.1667, 0.2102], ["N", 0.1667, 0.6667, 0.2231], ["N", 0.3333, 1.0, 0.2231], ["N", 0.1667, 0.1667, 0.2231], ["N", 0.3333, 0.5, 0.2231], ["N", 0.5, 0.8333, 0.2231], ["N", 0.5, 0.3333, 0.2231], ["N", 0.6667, 0.6667, 0.2231], ["N", 0.8333, 1.0, 0.2231], ["N", 0.6667, 0.1667, 0.2231], ["N", 0.8333, 0.5, 0.2231], ["N", 0.0, 0.8333, 0.2231], ["N", 1.0, 0.3333, 0.2231], ["H", 0.3333, 1.0, 0.2437], ["H", 0.1667, 0.1667, 0.2437], ["H", 0.3333, 0.5, 0.2437], ["H", 0.5, 0.8333, 0.2437], ["H", 0.6667, 0.6667, 0.2437], ["H", 0.6667, 0.1667, 0.2437], ["H", 0.8333, 0.5, 0.2437], ["H", 0.0, 0.8333, 0.2437], ["H", 1.0, 0.3333, 0.2437], ["La", 0.2781, 0.2216, 0.6928], ["La", 0.6737, 0.6817, 0.7459], ["O", 0.3158, 0.6373, 0.9602], ["O", 0.9255, 0.4817, 0.6723], ["O", 0.7206, 0.5734, 0.9084], ["La", 0.9602, 0.3046, 0.6895], ["O", 0.9931, 0.8776, 0.912], ["O", 0.1343, 0.2933, 0.7957], ["O", 0.4757, 0.929, 0.8151], ["La", 0.0935, 0.9753, 0.6368], ["O", 0.9574, 0.2979, 0.7371], ["O", 0.4496, 0.1579, 0.6791], ["O", 0.6681, 0.4759, 0.6539], ["La", 0.5149, 0.4018, 0.9298], ["La", 0.2548, 0.4338, 0.6286], ["O", 0.9569, 0.1479, 0.6583], ["O", 0.6686, 0.2087, 0.7596], ["O", 0.984, 0.1955, 0.8467], ["O", 0.2625, 0.1947, 0.741], ["La", 0.9263, 0.6505, 0.94], ["O", 0.6762, 0.3943, 0.9631], ["O", 0.2776, 0.2565, 0.6467], ["O", 0.8635, 0.9183, 0.735], ["La", 0.8363, 0.9362, 0.6871], ["O", 0.0908, 0.0052, 0.6905], ["O", 0.8929, 0.313, 0.9047], ["O", 0.3443, 0.6308, 0.8112], ["O", 0.7015, 0.3388, 0.606], ["La", 0.0987, 0.8276, 0.8738], ["La", 0.8501, 0.9442, 0.9426], ["La", 0.6498, 0.6619, 0.6379], ["La", 0.6189, 0.7909, 0.8128], ["O", 0.1538, 0.8232, 0.9614], ["La", 0.3452, 0.7135, 0.8562], ["O", 0.9718, 0.0283, 0.6043], ["La", 0.8885, 0.4505, 0.7556], ["O", 0.6495, 0.687, 0.6954], ["O", 0.5799, 0.0064, 0.6032], ["Ca", 0.8102, 0.0775, 0.6242], ["O", 0.414, 0.5744, 0.7472], ["Ca", 0.8098, 0.1312, 0.8756], ["O", 0.3524, 0.6628, 0.6039], ["Ca", 0.7739, 0.0654, 0.7478], ["O", 0.5994, 0.2771, 0.9083], ["O", 0.3194, 0.9526, 0.7561], ["La", 0.4871, 0.2599, 0.7598], ["O", 0.6519, 0.4545, 0.7347], ["La", 0.9875, 0.0626, 0.8115], ["O", 0.3973, 0.833, 0.6831], ["La", 0.7467, 0.7614, 0.879], ["La", 0.2815, 0.9718, 0.8074], ["O", 0.312, 0.1111, 0.6054], ["O", 0.6983, 0.6554, 0.7908], ["O", 0.1218, 0.7997, 0.6091], ["O", 0.1327, 0.5499, 0.7685], ["La", 0.1366, 0.4981, 0.9156], ["La", 0.0856, 0.9192, 0.7402], ["La", 0.2295, 0.0265, 0.937], ["La", 0.9021, 0.5491, 0.6284], ["O", 0.9751, 0.4754, 0.9598], ["O", 0.5566, 0.7213, 0.8559], ["Ca", 0.2022, 0.2756, 0.8627], ["La", 0.4144, 0.6448, 0.7006], ["O", 0.5051, 0.0342, 0.9602], ["O", 0.3421, 0.6794, 0.9028], ["La", 0.4408, 0.1546, 0.8721], ["O", 0.3189, 0.9553, 0.8965], ["O", 0.8751, 0.4418, 0.8027], ["O", 0.3593, 0.2326, 0.963], ["La", 0.7958, 0.5722, 0.6941], ["O", 0.0284, 0.4521, 0.6046], ["O", 0.9333, 0.6769, 0.735], ["O", 0.0536, 0.9006, 0.789], ["O", 0.1518, 0.7538, 0.8328], ["O", 0.0303, 0.6166, 0.9002], ["O", 0.1858, 0.476, 0.8641], ["La", 0.7384, 0.2414, 0.9421], ["O", 0.465, 0.4632, 0.6066], ["La", 0.4976, 0.2646, 0.6351], ["O", 0.2174, 0.0628, 0.8475], ["La", 0.8032, 0.4394, 0.8797], ["O", 0.8497, 0.1426, 0.9636], ["O", 0.0621, 0.0388, 0.9651], ["La", 0.8981, 0.6816, 0.8116], ["O", 0.8348, 0.8568, 0.8359], ["O", 0.7724, 0.0231, 0.7942], ["O", 0.8906, 0.7716, 0.6574], ["O", 0.6309, 0.8236, 0.963], ["La", 0.191, 0.3713, 0.7516], ["La", 0.4693, 0.8353, 0.9342], ["O", 0.4098, 0.6076, 0.6535], ["La", 0.6709, 0.1665, 0.8086], ["O", 0.4776, 0.2005, 0.8044], ["La", 0.3536, 0.7494, 0.7701], ["O", 0.7166, 0.9423, 0.905], ["O", 0.2105, 0.404, 0.6996], ["O", 0.8622, 0.6435, 0.857], ["O", 0.7999, 0.6606, 0.6035], ["O", 0.8284, 0.7383, 0.9674], ["O", 0.6784, 0.2166, 0.8561], ["La", 0.51, 0.0216, 0.7103], ["O", 0.5421, 0.8587, 0.7383], ["La", 0.099, 0.4543, 0.8172], ["La", 0.4397, 0.834, 0.6371], ["O", 0.3401, 0.2683, 0.8973], ["O", 0.6694, 0.8831, 0.645], ["O", 0.7426, 0.092, 0.7009]]}, "definitions": "The barrier for holes is the channel's valence edge less the insulator's, and that for electrons is the insulator's conduction edge less the channel's. By our own rule, the glass's valence edge passes over one filled level for every 20 anions, which in oxides usually puts it 0.2 to 0.7 eV under the highest, and with nitrogen can put it further. Its conduction edge passes over up to as many empty levels that are spread over fewer than ten atoms.", "run_times": ["r²SCAN and HSE06 on the channel's crystal (4 atoms): 11 s on 16 vCPUs (Intel Xeon).", "melt, quench and vibrations of the glass with PET-MAD, 6 runs (93 atoms): 1,670 to 1,795 s each on 4 vCPUs (AMD EPYC).", "r²SCAN relaxation of the glass in the DFT code, 6 runs (93 atoms): 299 to 1,258 s each on 16 vCPUs (AMD EPYC, Intel Xeon).", "levels of the glass in the DFT code, once with HSE06 and twice with dielectric-dependent PBE0, 6 runs (93 atoms): 325 to 815 s each on 16 vCPUs (AMD EPYC, Intel Xeon).", "melt and quench of the insulator on the channel with PET-MAD, 10 runs (275 atoms): 1,062 to 3,047 s each on 16 vCPUs (AMD EPYC).", "r²SCAN relaxation of the stack in the DFT code, 10 runs (365 atoms): 482 to 2,438 s each on 16 vCPUs (AMD EPYC, Intel Xeon)."]}